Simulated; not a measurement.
{"formula": "Eu3In2P4", "space_group": "Pnnm", "property": "relaxed structure and ground state", "method": {"name": "revPBE+D3", "program": "dft", "in_general": "The crystal is relaxed with density functional theory in a plane-wave PAW code, using revPBE+D3, with spin. That is revPBE, a GGA functional, with the D3(BJ) correction for dispersion forces. DFT starts from a learned potential's guess (PET-MAD or PET-OMat) where that lies near the starting structure, and from the starting structure too where the guess goes far. A few collinear magnetic orders are tried wherever a moment survives, and the relaxation keeps the starting symmetry unless such an order lowers it. All this is at 0 K, for perfectly ordered crystals, without zero-point energy, spin–orbit coupling or a Hubbard U."}, "notes": ["Eu's 4f electrons are in the valence. Functionals often place such levels poorly, and we haven't tested revPBE+D3 on them."], "values": {"volume_Å3_per_atom": 23.57, "density_g_per_cm3": 6.34, "formation_energy_eV_per_atom": -0.899, "band_gap_eV": 0.0, "magnetic_order": "ferromagnetic", "net_spin_moment_μB_per_formula_unit": 20.93, "largest_atomic_spin_moment_μB": 6.71}, "structure": {"cell": {"a": 6.346, "b": 15.735, "c": 4.249}, "sites": [["Eu", "2a", 0, 0, 0], ["Eu", "4g", 0.2947, 0.1972, 0], ["In", "4g", 0.1487, 0.4101, 0], ["P", "4g", 0.2161, 0.8275, 0], ["P", "4g", 0.2531, 0.5712, 0]], "relaxed_in": "revPBE+D3", "starting_structure": "a measured one from the Crystallography Open Database", "before_relaxation": {"space_group": "Pnnm", "cell": {"a": 6.699, "b": 16.097, "c": 4.271}, "sites": [["Eu", "2a", 0, 0, 0], ["Eu", "4g", 0.2901, 0.1985, 0], ["In", "4g", 0.1376, 0.4138, 0], ["P", "4g", 0.2395, 0.8324, 0], ["P", "4g", 0.2425, 0.5687, 0]]}}, "measured": ["Measured at 90 K: a = 6.699 Å, b = 16.097 Å and c = 4.271 Å (Jiang et al., Inorganic Chemistry, 2005; COD 4309280). The relaxed volume is 7.9% smaller. In the measured cell, the relaxed fractional coordinates put every atom within 0.18 Å of its measured place."], "notes_on_the_results": {"notes": ["Relaxed Eu₃In₂P₄: space group Pnnm, 18 atoms in the primitive cell, 23.57 Å³ per atom, 6.34 g/cm³", "Neighbours: Eu1 has 6 P (4 at 2.87 and 2 at 3.04 Å), 4 In at 3.39 Å and 2 Eu at 3.62 Å [EuP₆ octahedron, angles 84 to 96°]. Eu2 has 6 P at 2.92 to 3.27 Å, 3 In (1 at 3.48 and 2 at 3.52 Å) and 1 Eu at 3.62 Å [EuP₆ octahedron, uneven bonds, angles 79 to 96°]. In has 4 P (1 at 2.57, 1 at 2.62 and 2 at 2.63 Å), 5 Eu (2 at 3.39, 1 at 3.48 and 2 at 3.52 Å) and 1 In at 3.40 Å [InP₄ tetrahedron, angles 98 to 113°]. P1 has 2 In at 2.63 Å (107° apart) and 5 Eu at 2.95 to 3.27 Å. P2 has 2 In at 2.57 and 2.62 Å and 4 Eu (2 at 2.87 and 2 at 2.92 Å).", "Formation energy: −0.899 eV per atom, from bcc Eu (space group Im-3m, antiferromagnetic in revPBE+D3), fcc In (space group Fm-3m, not its usual form) and black P (space group Cmce; measured enthalpies usually start from red P or else from white P, which lies higher).", "Magnetism: ferromagnetic, with a net moment of 20.93 μB per formula unit (μ₀M = 1.150 T). The moments within atomic spheres, whose radii are about 0.4 of each atom's shortest bond and so grow with it, are Eu1 6.63, Eu2 6.71, P1 −0.03, P2 −0.04 μB.", "This is the lowest state found from 11 collinear starts. On the structure relaxed from parallel spins, rougher runs with fewer k-points give the states these energies in meV per Eu, by the share of pairs that are opposed: parallel, 0; none of Eu1–Eu2 at 3.62 Å and all of Eu2–Eu2 at 4.16 Å, +14.8; half of Eu1–Eu2 at 3.62 Å and all of Eu2–Eu2 at 4.16 Å, +20; all of Eu1–Eu2 at 3.62 Å and none of Eu2–Eu2 at 4.16 Å, +22. With each relaxed and with the full k-points, the best other state lies 14.3 meV per Eu higher. The list leaves out further states, from +22 up.", "Band gap (revPBE+D3): none, as the valence and conduction bands overlap, by at least 0.28 eV. The density of states at the Fermi level, averaged over about 0.1 eV, is 0.23 per eV per atom. Its spin polarisation is 67%, in favour of the majority spin. It isn't a half-metal: the minority spin has a gap of 0.92 eV, but the Fermi level lies 0.16 eV above it."]}, "run_times": {"this_calculation": ["revPBE+D3 single point, 6 runs (18 atoms, spin-polarised): from 15 s (24 k-points) to 56 s (84 k-points, light settings) on 4 vCPUs (AMD EPYC), summing to 2.9 min.", "revPBE+D3 single point, 11 runs (spin-polarised): from 15 s (18 atoms, 84 k-points, light settings) to 67 s (72 atoms, 54 k-points, light settings) on 16 vCPUs, summing to 5.5 min.", "revPBE+D3 relaxation, 2 runs (18 atoms, spin-polarised): 29 s (84 k-points, 6 steps) and 67 s (216 k-points, 4 steps) on 16 vCPUs.", "revPBE+D3 single point with band energies, 3 runs (18 atoms, 216 k-points, spin-polarised): from 25 s (bands at 11 k-points) to 54 s (bands at 126 k-points) on 16 vCPUs (Intel Xeon), summing to 1.9 min.", "s-dftd3, D3 dispersion energies at several volumes (18 atoms): 2 s on 4 vCPUs (Intel Xeon).", "Together these used 2.6 vCPU-hours."]}}